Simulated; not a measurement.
{"formula": "La2PtSn4", "space_group": "Amm2", "property": "Mössbauer parameters", "of": {"nucleus": "119Sn"}, "method": {"name": "r²SCAN", "program": "dft", "known_error": "In our tests its isomer shifts missed 27 measured ones by 0.12 mm/s on average, and its splittings were typically a quarter off, and too large for tin(II)."}, "notes": ["The parameters are for atoms at rest. Velocities are for the γ ray of 23.87 keV. The splitting has the sign of eQVzz, for the excited level's tabulated quadrupole moment Q of −132 mb (Stone, IAEA, INDC(NDS)-0833, 2021). A site's number counts its element's sites in the structure's order.", "The isomer shift is against CaSnO₃ or SnO₂, from the density at the nucleus by a straight line that is fitted to the measured shifts of 27 sites. How well it ranks similar crystals hasn't been tested.", "Spin–orbit coupling is left out, which can move the gradients at and beside Pt and Sn. In our tests it moved some heavy elements' by next to nothing, and Bi's in Bi₂Se₃ by over half.", "Where the asymmetry is near 1, the signs and Vzz's axis say little."], "values": {"sites": {"Sn1": {"isomer_shift_mm_per_s": 2.01, "quadrupole_splitting_mm_per_s": -2.02, "Vzz_1e21_V_per_m2": 21.4, "asymmetry": 0.95, "Vzz_axis": "along a"}, "Sn2": {"isomer_shift_mm_per_s": 1.84, "quadrupole_splitting_mm_per_s": 0.61, "Vzz_1e21_V_per_m2": -6.78, "asymmetry": 0.76, "Vzz_axis": "along b"}, "Sn3": {"isomer_shift_mm_per_s": 2.22, "quadrupole_splitting_mm_per_s": 1.33, "Vzz_1e21_V_per_m2": -16.0, "asymmetry": 0.22, "Vzz_axis": "along b"}, "Sn4": {"isomer_shift_mm_per_s": 2.0, "quadrupole_splitting_mm_per_s": -2.08, "Vzz_1e21_V_per_m2": 22.6, "asymmetry": 0.84, "Vzz_axis": "along b"}}, "mean_isomer_shift_mm_per_s": 2.02}, "structure": {"cell": {"a": 4.553, "b": 4.551, "c": 18.544}, "sites": [["La", "2a", 0, 0, 0], ["La", "2b", 0.5, 0, 0.2153], ["Pt", "2a", 0, 0, 0.7903], ["Sn", "2a", 0, 0, 0.3683], ["Sn", "2a", 0, 0, 0.6496], ["Sn", "2b", 0.5, 0, 0.5535], ["Sn", "2b", 0.5, 0, 0.8675]], "relaxed_in": "r²SCAN", "starting_structure": "a guess, made by putting other elements into a structure that a learned potential had relaxed, and scaling its cell"}, "ground_state": {"method": "r²SCAN", "program": "dft", "energy_above_hull_meV_per_atom": 18, "magnetic_order": "none"}, "notes_on_the_results": {"notes": ["By Löwdin's projections, Sn1's valence shell holds 1.43 s and 2.72 p electrons, of which the p orbital along the axis of Vzz holds 0.76 electrons, and the two across it 0.98 each on average; Sn3's valence shell holds 1.44 s and 2.76 p electrons, of which the p orbital along the axis of Vzz holds 1.08 electrons, and the two across it 0.84 each on average; Sn4's valence shell holds 1.43 s and 2.74 p electrons, of which the p orbital along the axis of Vzz holds 0.76 electrons, and the two across it 0.99 each on average. These counts move charge from anions to cations, so they compare only between sites with like neighbours, and to about 0.03 electron. In our tests such counts followed large changes of a gradient, but not always those of about 10%. In a few test crystals an s electron was worth about +3.6 mm/s of shift, and a p electron −0.4.", "The remaining notes are on the crystal's structure and ground state.", "The crystal lies 18 meV per atom above another structure of this formula, one built by analogy in space group Pnma."]}, "run_times": {"this_property": ["r²SCAN single point with electric field gradients, 2 runs (7 atoms): 19 s (1,050 k-points) and 34 s (1,944 k-points) on 16 vCPUs (AMD EPYC).", "r²SCAN single point (7 atoms, 540 k-points): 63 s on 4 vCPUs (AMD EPYC).", "Together these used 18 vCPU-minutes."]}}